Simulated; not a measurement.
{"formula": "KZnPS4", "space_group": "P2_1/m", "property": "effective masses", "method": {"name": "r²SCAN+rVV10 without spin–orbit coupling or phonons, as the bare bands' conductivity masses, averaged over each edge's carriers at 300 K", "program": "The DFT code and BoltzTraP2 26.3.1", "known_error": "In our tests against HSE06 with spin–orbit coupling, r²SCAN's mean masses were 8% off for the electrons of 12 semiconductors and 13% off for the holes of nine, which were mostly too light."}, "notes": ["A carrier's mass is the harmonic mean over directions.", "The distance to the next band is the least at one k-point, among the states within 0.1 eV of the edge.", "Coordinates of k are in the reciprocal axes of the conventional cell.", "The remaining notes are on the crystal's structure and ground state.", "The gap in r²SCAN+rVV10 is typically 20 to 30% too narrow, by our tests."], "structure": {"cell": {"a": 5.845, "b": 7.066, "c": 8.469, "beta": 105.32}, "sites": [["K", "2e", 0.2482, 0.25, 0.0894], ["Zn", "2e", 0.3011, 0.25, 0.6616], ["P", "2e", 0.8159, 0.25, 0.6946], ["S", "2e", 0.5399, 0.25, 0.4861], ["S", "2e", 0.6576, 0.25, 0.8847], ["S", "4f", 0.0372, 0.0212, 0.7141]], "relaxed_in": "r²SCAN+rVV10", "starting_structure": "a calculated one from the Alexandria database"}, "values": {"electron_mass_mₑ": 1.2, "electron_masses_by_direction_mₑ": {"along b": 0.72, "along [101]": 0.97, "at 23° from a": 8.8}, "electron_density_of_states_mass_mₑ": 1.9, "effective_density_of_conduction_states_at_300_K_per_cm3": 6.7e+19, "conduction_bottom_at": "zone-boundary point k = (0.5, 0, 0)", "distance_to_the_next_conduction_band_eV": 0.41, "hole_mass_mₑ": 1.5, "hole_masses_by_direction_mₑ": {"along b": 0.68, "at 12° from the normal to the bc plane": 2.4, "at 12° from c": 7.5}, "hole_density_of_states_mass_mₑ": 2.1, "effective_density_of_valence_states_at_300_K_per_cm3": 7.7e+19, "valence_top_at": "zone-boundary point k = (0, 0, 0.5)", "distance_to_the_next_valence_band_eV": 0.3}, "ground_state": {"method": "r²SCAN+rVV10", "program": "dft", "energy_above_hull_meV_per_atom": 68, "magnetic_order": "none"}, "run_times": {"this_property": ["r²SCAN+rVV10 single point with band energies, 5 runs (14 atoms, 30 k-points): from 5 s (bands at 55 k-points) to 33 s (bands at 320 k-points) on 16 vCPUs, summing to 95 s.", "BoltzTraP2, band interpolation and Boltzmann transport (14 atoms, 4 bands, 558 irreducible k-points): 4 s on 4 vCPUs (Intel Xeon).", "Together these used 26 vCPU-minutes."]}}